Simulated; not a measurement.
{"formula": "PbGa12O19", "space_group": "P6_3/mmc", "property": "refractive index and optical absorption", "method": {"name": "r²SCAN by independent particles, moved to HSE06's gap, without excitons, local fields, phonons or spin–orbit coupling", "program": "dft", "known_error": "In our tests on 54 crystals with direct gaps over 1.2 eV, it missed the refractive index measured below the gap by 3% on average, while Abbe numbers were about a quarter too high, and absorption near the edge was often only half the measured."}, "notes": ["If p, d or f levels of Pb form a band edge, spin–orbit coupling mixes them, which can brighten a weak or forbidden transition, though not one that parity forbids.", "The remaining notes are on the crystal's structure and ground state.", "The gap in r²SCAN is typically 20 to 30% too narrow, by our tests."], "values": {"refractive_index_at_long_wavelengths": 1.96, "electronic_permittivity": 3.85, "refractive_index_at_589_nm": 2.0, "refractive_index_at_589_nm_by_polarisation": {"across c": 2.0, "along c": 1.98}, "birefringence_at_long_wavelengths": 0.02, "birefringence_at_589_nm": 0.02, "abbe_number": 39, "onset_of_direct_absorption_at_1_per_μm_eV": 4.8, "onset_above_band_gap_eV": 0.76, "onset_of_direct_absorption_at_10_per_μm_eV": 5.33, "direct_absorption_at_589_nm_per_μm": 0, "efficiency_of_an_ideal_solar_cell_0.5_μm_thick_by_direct_absorption_percent": 0.0}, "structure": {"cell": {"a": 5.803, "c": 22.8}, "sites": [["Pb", "2c", "1/3", "2/3", 0.25], ["Ga", "2a", 0, 0, 0], ["Ga", "2b", 0, 0, 0.25], ["Ga", "4f", "1/3", "2/3", 0.5273], ["Ga", "4f", "1/3", "2/3", 0.6899], ["Ga", "12k", 0.168, 0.336, 0.1094], ["O", "4e", 0, 0, 0.1501], ["O", "4f", "1/3", "2/3", 0.0552], ["O", "6h", 0.8174, 0.6348, 0.25], ["O", "12k", 0.1553, 0.3106, 0.5525], ["O", "12k", 0.4965, 0.993, 0.1495]], "relaxed_in": "r²SCAN", "starting_structure": "a calculated one from the Materials Cloud three-dimensional crystals database, as copied in the data set Massive Atomic Diversity"}, "ground_state": {"method": "r²SCAN", "program": "dft", "energy_above_hull_meV_per_atom": 6, "magnetic_order": "none"}, "notes_on_the_results": {"notes": ["Every transition is moved up by 1.08 eV, which makes the least direct gap 4.19 eV, as in HSE06. The band gap in HSE06 is 4.04 eV, and without phonons nothing is absorbed between the two.", "The transition across r²SCAN's least direct gap, at Γ, is forbidden or nearly so: its Kane energy 2|p|²/m is under 0.01 eV. The first transition at that point whose mean Kane energy is 1 eV or more lies 0.63 eV higher.", "Direct absorption that is under 1 per μm, but can still matter in a thick piece, begins at the least direct gap of 4.19 eV.", "The polarisations' onsets lie close together: their spread, from where one reaches 1 per μm to where all do, is 0.02 eV.", "Up to 11 eV, the mean ε₂, smoothed by 0.1 eV, has peaks of 3.1 at 6.2 eV and 3.7 at 7.6 eV.", "The onsets share the error of HSE06's gap. In our tests on crystals other than halides to which it gave 4 to 6 eV, HSE06 missed 14 measured band gaps by 0.4 eV on average, nearly always too narrow, and 28 edges of absorption by as much, either way."]}, "run_times": {"this_property": ["HSE06 single point with band energies (64 atoms, 16 k-points, bands at 5 k-points): 67 s on 32 vCPUs (Intel Xeon).", "r²SCAN single point with independent-particle optics (64 atoms, 50 k-points, 442 bands, k·p interpolation between the k-points): 83 s on 16 vCPUs (Intel Xeon).", "r²SCAN single point with independent-particle optics (64 atoms, 50 k-points, 1 k-point for the optics, 91 empty bands): 86 s on 16 vCPUs (Intel Xeon).", "Together these used 81 vCPU-minutes."]}}